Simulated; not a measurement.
{"formula": "Y3BiAs", "space_group": "Pnma", "property": "relaxed structure and formation energy", "method": {"name": "r²SCAN+rVV10", "program": "our DFT code"}, "notes": ["The values with spin–orbit coupling rest on a further run, with no atom moved. All the others leave it out. In our tests on six compounds, our DFT code and VASP differed by 0.01 eV per atom on average in the coupling's effect on the formation energy.", "The hull is built from a list of measured and predicted phases of these elements, in the same method. Most of those were relaxed by a learned potential and then loosely by DFT, which in a few left the potential's cell as it was.", "In our tests the cohesive energies of 22 transition metals missed by 0.4 eV per atom on average, and a compound carries its elements' errors in proportion.", "Without spin–orbit coupling, which lowers free atoms of Tl, Pb, Bi and Po, the cohesive energy is too high.", "The states at the Fermi level are averaged over about 0.1 eV.", "A label such as Y1 counts that element's sites, in the structure's order.", "The formation energy is relative to hcp Y (ferromagnetic in r²SCAN+rVV10, unlike the real metal; the moments lower that metal by about 40 meV per Y atom), rhombohedral Bi and grey As.", "Our list of phases has no other structure of this formula, so none was compared."], "values": {"formation_energy_eV_per_atom": -1.163, "energy_above_hull_meV_per_atom": 44, "cohesive_energy_eV_per_atom": 4.89, "band_gap_eV": 0.0, "states_at_fermi_level_per_eV_per_atom": 0.65, "unenhanced_sommerfeld_coefficient_mJ_per_K2_per_mol_of_atoms": 1.54, "density_g_per_cm3": 6.64, "volume_Å3_per_atom": 27.53, "magnetic_order": "none", "formation_energy_with_spin_orbit_eV_per_atom": -1.149, "band_gap_with_spin_orbit_eV": 0.0, "states_at_fermi_level_with_spin_orbit_per_eV_per_atom": 0.65, "dimensions_of_bonding": 3, "is_polar": false, "nearest_neighbours_Å": {"Y–As": 2.75, "Y–Bi": 3.19}, "neighbours": {"Y1": "3 As (1 at 2.84 and 2 at 2.88 Å), 2 Bi at 3.30 and 3.46 Å and 5 Y (2 at 3.64, 2 at 3.68 and 1 at 3.73 Å)", "Y2": "2 As at 2.81 Å (98° apart), 3 Bi (2 at 3.22 and 1 at 3.95 Å) and 5 Y (2 at 3.56, 2 at 3.64 and 1 at 3.73 Å)", "Y3": "1 As at 2.75 Å, 4 Bi (2 at 3.19 and 2 at 3.22 Å) and 2 Y at 3.68 Å", "Bi": "9 Y (8 at 3.19 to 3.46 and 1 at 3.95 Å)", "As": "6 Y at 2.75 to 2.88 Å [AsY₆ octahedron, angles 80 to 104°]"}, "lowest_mixture_of_other_formulas": [{"formula": "Y6BiAs4", "space_group": "Cmcm", "share_of_atoms": 0.55, "formation_energy_eV_per_atom": -1.548, "structure_is_from": "Alexandria"}, {"formula": "Y5Bi3", "space_group": "Pnma", "share_of_atoms": 0.4, "formation_energy_eV_per_atom": -0.889, "structure_is_from": "the Materials Project"}, {"formula": "Y", "share_of_atoms": 0.05}], "energy_above_that_mixture_meV_per_atom": 44}, "structure": {"cell": {"a": 8.457, "b": 4.259, "c": 15.286}, "sites": [["Y", "4c", 0.0204, 0.25, 0.1081], ["Y", "4c", 0.1587, 0.25, 0.5315], ["Y", "4c", 0.3158, 0.25, 0.7819], ["Bi", "4c", 0.4047, 0.25, 0.1856], ["As", "4c", 0.187, 0.25, 0.9468]], "relaxed_in": "r²SCAN+rVV10", "before_relaxation": {"source": "a calculated one from the Alexandria database", "space_group": "Pnma", "cell": {"a": 8.489, "b": 4.29, "c": 15.377}, "sites": [["Y", "4c", 0.021, 0.25, 0.1086], ["Y", "4c", 0.1582, 0.25, 0.5301], ["Y", "4c", 0.3166, 0.25, 0.7826], ["Bi", "4c", 0.4033, 0.25, 0.1848], ["As", "4c", 0.1847, 0.25, 0.9467]]}}, "notes_on_the_results": {"notes": ["DFT reaches this structure both by itself and after a learned potential has taken the relaxation's first steps. No distortion of lower symmetry was looked for, except any that an order of spins or orbitals brings, so the crystal may be unstable against one.", "Through its 3 As, Y1 shares edges with 3 Y, and corners with 9 Y (Y–As–Y 80 to 174°). Through its 2 As, Y2 shares an edge with 1 Y, and corners with 8 Y (Y–As–Y 80 to 167°). Through its 1 As, Y3 shares corners with 5 Y (Y–As–Y 89 to 174°). That count leaves out Bi.", "No lower state came from starting with parallel or opposed spins. The first, coarse run had moments, which died in the relaxation."], "on_the_method": {"known_error": "On compounds with a large volume per atom in our tests, it missed measured formation enthalpies by 0.06 eV per atom and volumes by 1.7% on average. Its competing phases and elements may have used any of our builds. Put on one zero, their energies agreed within 0.13 meV per atom in nine of ten, but about one magnetic run in fifty ended in another state."}}, "run_times": {"relaxation_and_ground_state": ["The learned potential PET-MAD, first guess at the structure, which DFT may not use (20 atoms): 18 s on 4 vCPUs (AMD EPYC).", "Our DFT code, r²SCAN+rVV10 single point, 2 runs (20 atoms, 16 k-points, spin-polarised): 72 s to 3.0 min each on 4 vCPUs (Intel Xeon).", "Our DFT code, r²SCAN+rVV10 single point, 10 runs (20 atoms): from 15 s to 55 s (both of those: 64 k-points, spin-polarised, light settings) on 16 vCPUs, summing to 4.9 min.", "Our DFT code, r²SCAN+rVV10 relaxation, 3 runs (20 atoms): from 29 s (30 k-points, 4 steps) to 5.1 min (80 k-points, spin-polarised, 11 steps) on 16 vCPUs (Intel Xeon), summing to 11 min.", "Our DFT code, r²SCAN+rVV10 single point with band energies (20 atoms, 84 k-points, bands at 114 k-points): 35 s on 16 vCPUs (Intel Xeon).", "Our DFT code, r²SCAN+rVV10 single point with density of states (20 atoms, 32 k-points, 256-point k-mesh for the density of states): 46 s on 16 vCPUs (Intel Xeon).", "Our DFT code, r²SCAN+rVV10+SOC single point with density of states (20 atoms, 32 k-points, 256-point k-mesh for the density of states): 1.7 min on 16 vCPUs (Intel Xeon).", "Together these used 5.2 vCPU-hours."]}}